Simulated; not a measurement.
{"formula": "MgZn7O8", "space_group": "P3m1", "property": "point defect", "of": {"defect": "O vacancy", "site": ["O", "1b", "1/3", "2/3", 0.8799]}, "method": {"name": "DD-RSH-CAM supercell at one k-point, with the atoms held where r²SCAN left them after a search in PBEsol, and corrected for its size", "program": "VASP 6.6.1, with our DFT code for the band gap and the permittivities, and pydefect 0.10.1 for the correction", "known_error": "Seven anion vacancies' levels were 0.2 eV from measured ones on average."}, "notes": ["In our tests on nine oxides of Zn, Cd or main-group metals, DD-RSH-CAM's gap was always wider than the measured one, by 0.7 eV on average. So this gap may be too wide, and levels may lie nearer one edge or both than is given.", "The remaining notes are on the crystal's structure and ground state.", "The gap of an oxide of Zn, Cd, In or tetravalent Sn in r²SCAN is often half the real one."], "caution": "Some of these results are doubtful; see the notes after them.", "values": {"host_band_gap_eV": 4.38, "stable_charges": [2, 0], "further_charges_may_be_stable": true, "transition_levels": [{"charges": "+2/0", "above_valence_band_eV": 2.91, "below_conduction_band_eV": 1.46}]}, "structure": {"cell": {"a": 6.478, "c": 5.199}, "sites": [["Mg", "1a", 0, 0, 0], ["Zn", "1b", "1/3", "2/3", 0.4987], ["Zn", "3d", 0.5007, 0.4993, 0.998], ["Zn", "3d", 0.8332, 0.1668, 0.5005], ["O", "1a", 0, 0, 0.3792], ["O", "1b", "1/3", "2/3", 0.8799], ["O", "3d", 0.5001, 0.4999, 0.3796], ["O", "3d", 0.8342, 0.1658, 0.8809]], "relaxed_in": "r²SCAN", "starting_structure": "a calculated one from the Materials Project"}, "ground_state": {"method": "r²SCAN", "program": "our DFT code", "energy_above_hull_meV_per_atom": 12, "magnetic_order": "none"}, "notes_on_the_results": {"notes": ["Charges from +2 to 0 were calculated, in a supercell of 96 atoms whose images lie 10.4 Å apart. There, at one mean-value k-point, away from Γ, VASP relaxed nine defect structures with PBEsol, and then, with r²SCAN, the best at each charge that the defect held. A relaxation stops, often at its first step in the second functional, once it is predicted to gain under 4 meV more in the first or 8 meV in the second, and that gain is counted. One that runs out of steps may have up to 50 meV left. The size correction (after Kumagai and Oba) uses a static permittivity of 8.2 to 9.1 by axis. Of three sites it is on the one that is lowest at a charge of +2, by 0.25 and 0.59 eV in PBEsol. Its other charges were started only there, and on another site its levels may differ. Of the four sites that O has, only three were calculated.", "VASP then ran DD-RSH-CAM on three of the defect's structures and on the perfect cell, with the atoms held. Those are the states that were stable in r²SCAN or might become so, and the hybrid hasn't tested any other charge. The valence-band top is the perfect cell's highest level, moved by r²SCAN's step from its k-point to the true top, and the gap of 4.4 eV is DD-RSH-CAM's by our DFT code. DD-RSH-CAM's share of exact exchange falls from 100% at short range to 25% at long range, which is the inverse of the crystal's electronic permittivity, and is half way between at 0.3 Å.", "As the Fermi level rises through the gap, the defect's charge goes from +2 to 0. (+2/0) lies 2.91 eV above the valence-band top and 1.46 eV below the conduction-band bottom. It takes more than one electron at once, but there the charge +1 lies 0.08 eV higher, so near that a negative U isn't shown. No negative state was found to be stable in the gap.", "Counting from the valence-band top, the study from r²SCAN's energies, in HSE06's gap of 2.8 eV, has (+2/0) at 1.61 eV. That puts (+2/0) 1.21 eV below HSE06's conduction-band bottom.", "At a charge of +2, its 4 nearest Zn (at first 1.98 Å away) move about 0.45 Å outwards. At a charge of 0, its 4 nearest Zn (at first 1.98 Å away) move about 0.25 Å inwards.", "No run was made at a negative charge, since the search stops where PBEsol shows no level of the defect's own for more electrons, so such a state isn't ruled out."]}, "run_times": {"this_property": ["Our DFT code, r²SCAN DFPT permittivity and Born charges with their ground state (16 atoms, 150 k-points, further k-points of its own for the field's response): 2.7 min on 4 vCPUs (Intel Xeon 6975P-C).", "Our DFT code, RPA@r²SCAN dielectric matrix at one q-point with its ground state (16 atoms, 9 k-points, 788 empty bands, 150 eV screening cutoff): 42 s on 16 vCPUs (AMD EPYC).", "Our DFT code, DD-RSH-CAM single point (16 atoms, 60 k-points): 36 s on 16 vCPUs (AMD EPYC).", "Our DFT code, r²SCAN single point (16 atoms, 60 k-points): 10 s on 4 vCPUs (Intel Xeon 6975P-C).", "Our DFT code, HSE06 single point (16 atoms, 60 k-points): 25 s on 16 vCPUs (AMD EPYC).", "Our DFT code, r²SCAN single point with band energies (16 atoms, 150 k-points, bands at 4 k-points): 10 s on 4 vCPUs (AMD EPYC).", "Our DFT code, r²SCAN DFPT Γ-point phonons, permittivity and Born charges with their ground state (16 atoms, 150 k-points, further k-points of its own for the field's response): 1.8 min on 16 vCPUs (Intel Xeon).", "pydefect, finite-size charge corrections, 10 runs: 2 to 4 s each on 4 vCPUs, summing to 25 s.", "Its runs, timed or not, include those on the perfect crystal, and the semilocal search for the defect's structures."]}}